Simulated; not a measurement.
{"formula": "C20H28N8Na2NiO6", "space_group": "P-1", "property": "magnetic ground state among collinear orders", "method": {"name": "r²SCAN+rVV10", "program": "dft", "known_error": "On insulators without a U in our tests, it told rightly whether a magnet has a net moment or is an antiferromagnet in 124 of 135, missed measured ordered moments by 0.4 μB on average, and gave an order to 9 of 22 that really have none. Its competing phases and elements may have used any of our builds. Put on one zero, their energies agreed within 0.13 meV per atom in nine of ten, but about one magnetic run in fifty ended in another state."}, "notes": ["The moments are spins alone, and a site's is that within a sphere whose radius is about 0.4 of its atom's shortest bond.", "A label such as O1 counts that element's sites, in the structure's order.", "Without a U, the gap in r²SCAN+rVV10 of a compound with moments on an open d shell can be several times too narrow."], "caution": "Some of these results are doubtful; see the notes after them.", "structure": {"cell": {"a": 7.53, "b": 9.222, "c": 9.886, "alpha": 66.7, "beta": 90.07, "gamma": 89.5}, "sites": [["Na", "2i", 0.0236, 0.3718, 0.913], ["Ni", "1a", 0, 0, 0], ["C", "2i", 0.1442, 0.7966, 0.3256], ["C", "2i", 0.1523, 0.6018, 0.5583], ["C", "2i", 0.1572, 0.2735, 0.2235], ["C", "2i", 0.2277, 0.0879, 0.4711], ["C", "2i", 0.2831, 0.8777, 0.8702], ["C", "2i", 0.3097, 0.3672, 0.3912], ["C", "2i", 0.3395, 0.1418, 0.8783], ["C", "2i", 0.3495, 0.7545, 0.818], ["C", "2i", 0.3804, 0.0156, 0.8369], ["C", "2i", 0.4645, 0.2789, 0.8299], ["O", "2i", 0.1381, 0.8447, 0.9421], ["O", "2i", 0.1508, 0.4043, 0.1187], ["O", "2i", 0.2047, 0.1511, 0.951], ["N", "2i", 0.0892, 0.8846, 0.2118], ["N", "2i", 0.1047, 0.4996, 0.6663], ["N", "2i", 0.2251, 0.7123, 0.4467], ["N", "2i", 0.2276, 0.2451, 0.3555], ["H", "2i", 0.1035, 0.1676, 0.2136], ["H", "2i", 0.1594, 0.0886, 0.5685], ["H", "2i", 0.1627, 0.007, 0.4319], ["H", "2i", 0.2471, 0.3714, 0.4891], ["H", "2i", 0.2596, 0.7495, 0.7328], ["H", "2i", 0.2922, 0.4802, 0.2991], ["H", "2i", 0.3462, 0.6382, 0.9088], ["H", "2i", 0.3639, 0.047, 0.5041], ["H", "2i", 0.4447, 0.3489, 0.7123], ["H", "2i", 0.4514, 0.341, 0.4138], ["H", "2i", 0.4374, 0.3541, 0.8893], ["H", "2i", 0.3976, 0.7616, 0.1536], ["H", "2i", 0.4833, 0.7782, 0.7737], ["H", "2i", 0.5033, 0.0252, 0.7771]], "relaxed_in": "r²SCAN+rVV10", "starting_structure": "a measured one from the Crystallography Open Database"}, "values": {"magnetic_order": "ferromagnetic", "kind_of_order_is_decided_in_this_method": false, "net_moment_μB_per_formula_unit": 2.0, "magnetisation_T": 0.037, "site_moments_μB": {"Ni": 1.65, "O1": 0.04, "O3": 0.04}}, "ground_state": {"method": "r²SCAN+rVV10", "program": "dft", "energy_above_hull_meV_per_atom": 192}, "notes_on_the_results": {"notes": ["Its volume ends 7% smaller than in the measured structure from which it began. The calculation leaves out thermal and zero-point expansion.", "The magnetic order is undecided, since the lowest states are too close to rank with confidence. One of them has opposed spins and no net moment, and the values are for another. The spins lie 7.5 Å or more apart and hardly couple, so they would be paramagnetic at all but the lowest temperatures.", "This is the lowest state found from nine collinear starts. With the full k-points, and relaxed only where that promised a gain, the best other state, in which the share of Ni–Ni pairs that are opposed is all at 7.53 Å, none at 9.22 Å and all at 9.89 Å, lies within 0.1 meV per Ni of it.", "Removing the spin costs 1.9 eV with no atom moved, so that wasn't relaxed."]}}